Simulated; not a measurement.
{"formula": "Co5Rh", "space_group": "Amm2", "property": "relaxed structure and formation energy", "method": {"name": "r²SCAN", "program": "dft", "known_error": "On magnetic metals in our tests, it missed measured formation enthalpies by 0.08 eV per atom and volumes by 2% on average. Its competing phases and elements may have used any of our builds. Put on one zero, their energies agreed within 0.13 meV per atom in nine of ten, but about one magnetic run in fifty ended in another state."}, "notes": ["A learned potential took the relaxation's first steps, and DFT finished it. No distortion of lower symmetry was looked for, except any that an order of spins or orbitals brings, so the crystal may be unstable against one.", "The hull is built from a list of measured and predicted phases of these elements, in the same method. Most of those were relaxed by a learned potential and then loosely by DFT, which in a few left the potential's cell as it was.", "In our tests the cohesive energies of 22 transition metals missed by 0.4 eV per atom on average, and a compound carries its elements' errors in proportion.", "The states at the Fermi level are averaged over about 0.1 eV.", "A label such as Co1 counts that element's sites, in the structure's order.", "The formation energy is relative to ferromagnetic fcc Co (lower in r²SCAN than its usual form) and fcc Rh.", "r²SCAN puts the magnetic metals Cr, Fe and Co too low in energy beside many of their compounds, so one that has been made can seem unstable, most of all where that element is among its competing phases. In our tests, the formation energies of CoSb, Co₂P, Zr₂Co, HfCo₂, FeGe, FeSi and Cr₃Si lay about 0.1 to 0.2 eV per atom above measured ones, but those of Pt's alloys with Cr or Fe (CrPt₃, FePt, FePt₃ and Fe₃Pt) lay about as far below.", "The calculation leaves out spin–orbit coupling, which is strong on Rh, and can change or remove the moments, and with them the order and any gap.", "r²SCAN can give a metal moments that are too large, or that the real one lacks, and can choose the wrong order."], "caution": "Some of these results are doubtful; see the notes after them.", "values": {"formation_energy_eV_per_atom": 0.035, "energy_above_hull_meV_per_atom": 45, "cohesive_energy_eV_per_atom": 4.81, "band_gap_eV": 0.0, "states_at_fermi_level_per_eV_per_atom": 0.75, "unenhanced_sommerfeld_coefficient_mJ_per_K2_per_mol_of_atoms": 1.78, "density_g_per_cm3": 9.7, "volume_Å3_per_atom": 11.34, "magnetic_order": "ferromagnetic", "kind_of_order_is_decided_in_this_method": true, "net_moment_μB_per_formula_unit": 9.93, "dimensions_of_bonding": 3, "is_polar": true, "nearest_neighbours_Å": {"Co–Co": 2.42, "Co–Rh": 2.52}, "neighbours": {"Co1": "8 Co at 2.46 to 2.62 Å and 4 Rh at 2.52 Å [anticuboctahedron]", "Co2": "10 Co at 2.47 to 2.62 Å and 2 Rh at 2.57 Å [anticuboctahedron]", "Co3": "12 Co at 2.46 to 2.57 Å [anticuboctahedron]", "Co4": "10 Co at 2.42 to 2.57 Å and 2 Rh at 2.57 Å [anticuboctahedron]", "Co5": "10 Co at 2.42 to 2.57 Å and 2 Rh at 2.56 Å [anticuboctahedron]", "Rh": "10 Co (4 at 2.52, 2 at 2.56 and 4 at 2.57 Å) and 2 Rh at 2.57 Å [anticuboctahedron]"}, "lowest_mixture_of_other_formulas": [{"formula": "Co", "share_of_atoms": 0.639}, {"formula": "Co7Rh6", "space_group": "R-3m", "share_of_atoms": 0.361, "formation_energy_eV_per_atom": -0.029, "structure_is_from": "our own calculations"}], "energy_above_that_mixture_meV_per_atom": 45}, "structure": {"cell": {"a": 4.077, "b": 2.574, "c": 12.973}, "sites": [["Co", "2a", 0, 0, 0], ["Co", "2a", 0, 0, 0.3241], ["Co", "2a", 0, 0, 0.6613], ["Co", "2b", 0.5, 0, 0.116], ["Co", "2b", 0.5, 0, 0.7737], ["Rh", "2b", 0.5, 0, 0.4442]], "relaxed_in": "r²SCAN", "before_relaxation": {"source": "a calculated one from the Alexandria database", "space_group": "Amm2", "cell": {"a": 4.096, "b": 2.577, "c": 13.172}, "sites": [["Co", "2a", 0, 0, 0], ["Co", "2a", 0, 0, 0.3237], ["Co", "2a", 0, 0, 0.6616], ["Co", "2b", 0.5, 0, 0.1124], ["Co", "2b", 0.5, 0, 0.7704], ["Rh", "2b", 0.5, 0, 0.4412]]}}, "notes_on_the_results": {"notes": ["Another structure of this formula, one from Alexandria in space group Cm, lies 35 meV per atom below the crystal. That structure has a formation energy of 0.000 eV per atom and 11.6 Å³ per atom, and is listed with 6 atoms in its primitive cell. On its own mesh of k-points, that structure's gap is zero in r²SCAN."]}, "run_times": {"relaxation_and_ground_state": ["The learned potential PET-OMat, first guess at the structure, which DFT may not use (6 atoms): 11 s on 4 vCPUs (AMD EPYC).", "r²SCAN single point, 37 runs: from 14 s (6 atoms, 450 k-points, light settings) to 98 s (6 atoms, 1,260 k-points, spin-polarised) on 4 vCPUs (Intel Xeon), summing to 27 min.", "r²SCAN single point, 13 runs (12 atoms, spin-polarised): from 6 s (225 k-points, light settings) to 70 s (660 k-points) on 16 vCPUs, summing to 4.1 min.", "r²SCAN relaxation, 5 runs (spin-polarised): from 16 s to 33 s (both of those: 12 atoms, 280 k-points, 6 steps) on 16 vCPUs, summing to 2.2 min.", "r²SCAN single point with band energies (6 atoms, 1,260 k-points, bands at 490 k-points, spin-polarised): 35 s on 16 vCPUs (Intel Xeon).", "Together these used 3.6 vCPU-hours."]}}